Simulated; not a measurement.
{"formula": "La2OSe2", "space_group": "Ibam", "property": "relaxed structure and formation energy", "method": {"name": "r²SCAN", "program": "dft", "known_error": "On compounds other than oxides and halides in our tests, it missed measured formation enthalpies by 0.06 eV per atom and volumes by 1.6% on average. Its competing phases and elements may have used any of our builds. Put on one zero, their energies agreed within 0.13 meV per atom in nine of ten, but about one magnetic run in fifty ended in another state."}, "notes": ["A learned potential took the relaxation's first steps, and DFT finished it. No distortion of lower symmetry was looked for, except any that an order of spins or orbitals brings, so the crystal may be unstable against one.", "The hull is built from a list of measured and predicted phases of these elements, in the same method. Most of those were relaxed by a learned potential and then loosely by DFT, which in a few left the potential's cell as it was.", "The formation energy is relative to double hcp La, O₂ molecules and trigonal Se.", "The gap in r²SCAN is typically 20 to 30% too narrow, by our tests."], "values": {"formation_energy_eV_per_atom": -2.87, "energy_above_hull_meV_per_atom": 6, "cohesive_energy_eV_per_atom": 6.02, "band_gap_eV": 1.16, "gap_is_direct": false, "least_direct_gap_eV": 1.44, "density_g_per_cm3": 6.12, "volume_Å3_per_atom": 24.5, "magnetic_order": "none", "dimensions_of_bonding": 3, "is_polar": false, "nearest_neighbours_Å": {"La–O": 2.39, "La–Se": 3.04}, "neighbours": {"La": "2 O at 2.39 Å (79° apart) and 6 Se at 3.04 to 3.56 Å [distorted LaO₂Se₆ triangular dodecahedron]", "O": "4 La at 2.39 Å", "Se": "6 La at 3.04 to 3.56 Å"}, "shortest_distances_of_other_pairs_Å": {"La–La": 3.7}, "lowest_mixture_of_other_formulas": [{"formula": "La10OSe14", "space_group": "I4_1/acd", "share_of_atoms": 0.556, "formation_energy_eV_per_atom": -2.453, "structure_is_from": "the Materials Project"}, {"formula": "La2O2Se", "space_group": "P-3m1", "share_of_atoms": 0.444, "formation_energy_eV_per_atom": -3.395, "structure_is_from": "the Materials Project"}], "energy_above_that_mixture_meV_per_atom": 2}, "structure": {"cell": {"a": 6.611, "b": 12.179, "c": 6.087}, "sites": [["La", "8j", 0.2017, 0.1052, 0], ["O", "4a", 0, 0, 0.25], ["Se", "8j", 0.1684, 0.3542, 0]], "relaxed_in": "r²SCAN", "before_relaxation": {"source": "a calculated one from the Alexandria database", "space_group": "Ibam", "cell": {"a": 6.668, "b": 12.136, "c": 6.085}, "sites": [["La", "8j", 0.2026, 0.1049, 0], ["O", "4a", 0, 0, 0.25], ["Se", "8j", 0.1653, 0.3543, 0]]}}, "notes_on_the_results": {"notes": ["Through its 2 O and 6 Se, La shares faces with 5 La, edges with 7 La, and corners with 6 La.", "The crystal lies 6 meV per atom above another structure of this formula, one from the Materials Project in space group P2_1/c. That structure has a formation energy of −2.876 eV per atom and 24.8 Å³ per atom, and is listed with 20 atoms in its primitive cell. On its own mesh of k-points, that structure's gap is 2.5 eV in r²SCAN.", "No moments survive from a start with parallel spins.", "The band gap is indirect, from Γ to the zone-boundary point k = (0, 1, 0). The least direct gap lies at the zone-boundary point k = (0, 1, 0). Here k is in the reciprocal axes of the conventional cell."]}, "run_times": {"relaxation_and_ground_state": ["The learned potential PET-MAD, first guess at the structure, which DFT may not use (10 atoms): 13 s on 4 vCPUs (AMD EPYC).", "r²SCAN single point, 2 runs (10 atoms): 13 s (48 k-points, spin-polarised) and 14 s (147 k-points) on 4 vCPUs (AMD EPYC).", "r²SCAN relaxation (10 atoms, 48 k-points, 5 steps): 13 s on 4 vCPUs (AMD EPYC).", "r²SCAN single point with band energies, 2 runs (10 atoms, 48 k-points): 12 s (bands at 8 k-points) and 20 s (bands at 66 k-points) on 4 vCPUs (AMD EPYC).", "Together these used 5.7 vCPU-minutes."]}}